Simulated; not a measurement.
{"formula": "KCaMnBr5", "space_group": "C2/c", "property": "refractive index and optical absorption", "method": {"name": "r²SCAN+U+rVV10 by independent particles, moved to HSE06's gap, without excitons, local fields, phonons or spin–orbit coupling", "program": "dft", "known_error": "We have no test on magnets, and in our tests on 54 other crystals with direct gaps over 1.2 eV, it missed the refractive index measured below the gap by 3% on average."}, "notes": ["In a magnet one shift for all transitions is crude, and those within an ion's own shell, which colour many such crystals, are missing.", "The onsets share the error of HSE06's gap. We have no test on such salts of divalent manganese, and in our tests on ten ionic halides without moments, to which it gave 4 to 6 eV, HSE06 was 1.1 to 2.6 eV narrower than the measured band gap.", "The remaining notes are on the crystal's structure and ground state.", "In our tests on five chlorides and bromides, the gap in r²SCAN with a U was up to 1.5 eV too narrow.", "r²SCAN+U+rVV10 can choose the wrong magnetic order, or give one to a crystal that really has none."], "caution": "The crystal's structure or ground state is in some doubt; see the notes after the results.", "values": {"refractive_index_at_long_wavelengths": 1.73, "electronic_permittivity": 2.98, "refractive_index_at_589_nm": 1.76, "refractive_index_at_589_nm_by_polarisation": {"nearly perpendicular to the bc plane": 1.75, "along b": 1.76, "at 6° from c": 1.77}, "birefringence_at_long_wavelengths": 0.023, "birefringence_at_589_nm": 0.025, "abbe_number": 32, "onset_of_direct_absorption_at_1_per_μm_eV": 5.29, "onset_above_band_gap_eV": 0.08, "onset_of_direct_absorption_at_10_per_μm_eV": 5.71, "direct_absorption_at_589_nm_per_μm": 0, "efficiency_of_an_ideal_solar_cell_0.5_μm_thick_by_direct_absorption_percent": 0.0}, "structure": {"cell": {"a": 9.266, "b": 12.472, "c": 10.126, "beta": 112.34}, "sites": [["K", "4e", 0, 0.3511, 0.25], ["Ca", "4a", 0, 0, 0], ["Mn", "4e", 0, 0.6824, 0.25], ["Br", "4e", 0, 0.093, 0.25], ["Br", "8f", 0.1307, 0.2066, 0.6217], ["Br", "8f", 0.1779, 0.4352, 0.9487]], "relaxed_in": "r²SCAN+U+rVV10 (U = 1.7 eV on Mn)", "starting_structure": "a calculated one from the Alexandria database"}, "ground_state": {"method": "r²SCAN+U+rVV10", "program": "dft", "energy_above_hull_meV_per_atom": 56, "magnetic_order": "antiferromagnetic", "kind_of_order_is_decided_in_this_method": false}, "notes_on_the_results": {"notes": ["Every transition is moved up by 0.66 eV, which makes the least direct gap 5.21 eV, as in HSE06. That is also its band gap.", "The transition across r²SCAN+U+rVV10's least direct gap is allowed: its Kane energy 2|p|²/m is 1.62 eV, as a mean over polarisations. Another strong transition lies only 0.14 eV higher, and isn't counted.", "Some polarisation reaches 1 per μm at 5.22 eV, and at 5.39 eV all of them do, a spread of 0.17 eV. The first polarisation lies at 35° from a and the last along b, 90° apart.", "Up to 12 eV, the mean ε₂, smoothed by 0.1 eV, has peaks of 2.4 at 6.3 eV, 3.5 at 7.5 eV and 4.6 at 8.4 eV.", "The remaining notes are on the crystal's structure and ground state.", "The magnetic order is undecided, since the lowest states are too close to rank with confidence.", "The gap depends on the order: in r²SCAN+U+rVV10 and on the same k-points, another state, with a net moment of 5.0 μB per formula unit, has a gap that is 0.25 eV narrower."]}, "run_times": {"this_property": ["HSE06 single point with band energies (32 atoms, 6 k-points, bands at 6 k-points, spin-polarised): 89 s on 32 vCPUs (Intel Xeon).", "r²SCAN+U+rVV10 single point with independent-particle optics (32 atoms, 48 k-points, 24-point k-mesh for the optics, 363 bands, k·p interpolation between the k-points, spin-polarised): 5.9 min on 16 vCPUs (Intel Xeon).", "r²SCAN+U+rVV10 single point with independent-particle optics (32 atoms, 48 k-points, 1 k-point for the optics, 139 empty bands, spin-polarised): 2.4 min on 16 vCPUs (Intel Xeon).", "Together these used 3.0 vCPU-hours."]}}